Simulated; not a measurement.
{"formula": "GaSn2Ge", "space_group": "I-42d", "property": "band gap", "method": {"name": "HSE06, without phonons or spin–orbit coupling", "program": "dft", "known_error": "In our tests HSE06 closed several narrow gaps, of up to 0.3 eV, and an optical one of 0.75 eV. A zero can also be false where the real crystal has a lower symmetry."}, "notes": ["The remaining notes are on the crystal's structure and ground state.", "r²SCAN puts grey tin, the reference for Sn, about 0.1 eV per atom too far below white tin, the metal (against the real difference in Mehl et al., arXiv:2010.07168). So a metal's formation energy can be about 0.1 eV too high for each Sn atom, as our fit to measured intermetallics also finds, with a wide scatter. That changes its energy above the hull only where elemental Sn is a competing phase."], "structure": {"cell": {"a": 6.198, "c": 12.077}, "sites": [["Ga", "4a", 0, 0, 0], ["Sn", "8d", 0.2501, 0.25, 0.125], ["Ge", "4b", 0, 0, 0.5]], "relaxed_in": "r²SCAN", "starting_structure": "a calculated one from the Alexandria database"}, "values": {"band_gap_eV": 0.0, "band_gap_with_spin_orbit_eV": null}, "ground_state": {"method": "r²SCAN", "program": "dft", "energy_above_hull_meV_per_atom": 97, "band_gap_eV": 0.0, "band_gap_with_spin_orbit_eV": 0.0, "magnetic_order": "none"}, "notes_on_the_results": {"notes": ["HSE06 with spin–orbit coupling wasn't run, since so plain a metal would have no gap with it either."]}, "run_times": {"this_property": ["HSE06 single point with band energies (8 atoms, 75 k-points, bands at 7 k-points): 21 s on 16 vCPUs (AMD EPYC)."]}}